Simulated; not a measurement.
{"formula": "Cr2Se3", "space_group": "P-31c", "property": "Raman spectrum", "method": {"name": "harmonic modes at Γ, from force constants by displacements in r²SCAN", "program": "The DFT code, with our own scripts for the modes and their symmetries", "known_error": "In our tests on 8 metals, half of 23 measured Raman lines were met within 2.1%, but three were 13 to 15% off."}, "notes": ["Only a few kinds of bond are examined in naming a mode's motion, so it may also stretch others.", "The lines' areas aren't calculated.", "Scattering by magnons is left out.", "The k-points can move a metal's low modes far: in our tests a denser mesh raised one by half in one metal, and made a large imaginary one real in another.", "The remaining notes are on the crystal's structure and ground state.", "r²SCAN can give a metal moments that are too large, or that the real one lacks, and can choose the wrong order.", "r²SCAN's large moments on Cr made several metals' volumes over 5% too large in our tests."], "caution": "Some of these results are doubtful; see the notes after them.", "values": {"lines_allowed_by_symmetry": 13, "strongest_line_cm-1": null, "strongest_line_percent_of_area": null, "strongest_line_efficiency_1e-9_per_cm_per_sr": null, "total_efficiency_1e-9_per_cm_per_sr": null, "lines": [{"frequency_cm-1": 115, "symmetry": "Eg", "kinetic_energy_and_motion": "Se 73%, Cr 27%"}, {"frequency_cm-1": 121, "symmetry": "A1g", "kinetic_energy_and_motion": "Se 84%, Cr 16%"}, {"frequency_cm-1": 122, "symmetry": "Eg", "kinetic_energy_and_motion": "Se 89%"}, {"frequency_cm-1": 126, "symmetry": "Eg", "kinetic_energy_and_motion": "Se 87%"}, {"frequency_cm-1": 156, "symmetry": "Eg", "kinetic_energy_and_motion": "Se 92%"}, {"frequency_cm-1": 169, "symmetry": "Eg", "kinetic_energy_and_motion": "Se 89%"}, {"frequency_cm-1": 176, "symmetry": "A1g", "kinetic_energy_and_motion": "Se 99%"}, {"frequency_cm-1": 180, "symmetry": "Eg", "kinetic_energy_and_motion": "Se 96%"}, {"frequency_cm-1": 201, "symmetry": "A1g", "kinetic_energy_and_motion": "Se 93%"}, {"frequency_cm-1": 225, "symmetry": "Eg", "kinetic_energy_and_motion": "Cr 61%, Se 39%; stretches Cr–Se"}, {"frequency_cm-1": 244, "symmetry": "A1g", "kinetic_energy_and_motion": "Cr 76%, Se 24%; stretches Cr–Se"}, {"frequency_cm-1": 256, "symmetry": "Eg", "kinetic_energy_and_motion": "Cr 82%, Se 18%; stretches Cr–Se"}, {"frequency_cm-1": 259, "symmetry": "Eg", "kinetic_energy_and_motion": "Cr 83%, Se 17%; stretches Cr–Se"}], "optical_modes_by_where_symmetry_allows_them": {"Raman": "4A1g + 9Eg", "infrared": "5A2u + 10Eu", "neither Raman nor infrared": "5A1u + 5A2g"}}, "structure": {"cell": {"a": 6.333, "c": 11.788}, "sites": [["Cr", "2b", 0, 0, 0], ["Cr", "2c", "1/3", "2/3", 0.25], ["Cr", "4f", "1/3", "2/3", 0.5131], ["Se", "12i", 0.0155, 0.3415, 0.1191]], "relaxed_in": "r²SCAN", "starting_structure": "a calculated one from the Materials Project"}, "ground_state": {"method": "r²SCAN", "program": "dft", "energy_above_hull_meV_per_atom": 0, "magnetic_order": "ferromagnetic"}, "notes_on_the_results": {"notes": ["In r²SCAN the crystal has no gap, so any laser would be in resonance.", "A separate calculation of its harmonic spectrum, by frozen waves, found no imaginary mode at its own wavevectors.", "The remaining notes are on the crystal's structure and ground state.", "The gap depends on the magnetic order: on the k-points of the final runs in r²SCAN, an order with opposed spins at +14.6 meV per Cr has a gap of about 0.3 eV, where the given order has none.", "The ground state's bands, in r²SCAN, touch or overlap only slightly, and that functional can close a real gap."]}, "run_times": {"this_property": ["r²SCAN finite-difference Γ-point phonons with their ground state (20 atoms, 320 k-points, spin-polarised): 1.7 h on 16 vCPUs (Intel Xeon)."]}}